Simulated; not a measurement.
{"capacitor": "A film of polar (Pca2₁) HfO₂ (111), 6 cation planes thick, at the polar bulk's lattice, between Ag(111) electrodes", "model": "It's a periodic stack at 0 K, which starts as one domain with abrupt, coherent interfaces, though the search may move their outermost anions. One slab of the electrode joins the film's top to the next image's bottom, which shorts the capacitor. The cell's area is 44.9 Å², each plane has 4 of the film's cations, and the electrodes are strained onto it. Unless a change is named, the film starts stoichiometric, with each face ending in a whole plane of O, one for each outermost cation. Its polar axis is at about 55° to its normal. Polarisation is counted from the cubic fluorite's, with every O kept between its two planes of cations.", "method": "Plane-wave PAW DFT in VASP 6.6.1 at 520 eV, with 4 irreducible k-points, Gaussian smearing of 0.15 eV and no spin. For each face the learned potential PET-MAD proposed structures, from a basin-hopping search of the registry and the outermost atoms' places, at one orientation of the electrode. Where it found several low ones, they were ranked by three DFT steps each, in a film of 4 cation planes whose middle was held as in the bulk. The whole stack's atoms and its third cell vector were then relaxed in r²SCAN+rVV10, with PET-MAD proposing the steps. Every other method is a single point on that structure. A barrier is the distance from the Fermi level to the film's band edge, extrapolated to its outermost cations along the straight line of the electrostatic potential at its middle's atoms, whose slope is the field. In a polar (001) fluorite that line is fitted with a tail from each face, which falls to 31% a plane, so its field is the one that the middle would have without the faces' distortions. r²SCAN+rVV10's edges are those of a crystal that repeats the film's middle, on a Γ-centred mesh and without spin–orbit coupling. Each other method's edges are those, moved by its difference from r²SCAN+rVV10 in the bulk. r²SCAN+rVV10, PBEsol, LDA and RPBE, whose gaps are too small, are each self-consistent in the whole stack, as is TASK, whose gap is wider. The values with HSE06's edges keep r²SCAN+rVV10's potential and Fermi level in the stack. The polarisation is the Berry phase of the crystal that repeats the middle, and the displacement field adds the electrons' response to the film's field, by PBEsol's optical permittivity. A layer's offset is null where it lacks a fifth or more of the bulk's anions. A contact is a pair within 1.2 times the sum of its covalent radii, and isn't a bond where anions lie between two metals.", "known_errors": "These ideal interfaces miss our marks against measured ones, which are rough, oxidised and full of defects. Our 52 barriers with HSE06's edges are a mean of 0.6 eV (28%) off, counting three that we couldn't calculate as wholly wrong, and their changes between electrodes 0.47 eV (94%), with 71% of signs right. In GaN the Fermi level always came out too near the valence band, by up to 1.2 eV. In our own tests, HSE06 in the whole stack differed from its edges alone by a mean of 0.15 eV, and by up to 0.7 (25%). An electrode twice as thick moved two stacks' barriers by up to 0.07 eV (3%), and Quantum ESPRESSO matched VASP's PBEsol barriers to a mean of 0.01 eV (under 1%). The barriers' changes on switching also miss our mark. Eight are a mean of 0.7 eV (130%) from measured ones, which is worse than guessing no change. SrRuO₃'s screening length on BaTiO₃ is 2.1 and 3.4 times two measured ones. An electrode twice as thick moved two stacks' changes by 0.05 eV (14 and 10%). Faces of nearly the same energy can have very different barriers, and the search can miss a lower one. Between HfO₂, Hf₀.₅Zr₀.₅O₂ and ZrO₂ on one electrode, beyond the usual shift between those films, 30% of the barriers differed by over 0.25 eV (14% of their mean), and the worst by 2.5 eV, which can reverse the change on switching. So such a difference may come from the face that was found, and not from the film or electrode.", "numerical_checks": "The relaxation took 11 DFT points, and left a largest force of 0.030 eV/Å. A single point with spin ended with no moment over 0.05 µB. A finer k-mesh moves PBEsol's barriers by up to 0.010 eV (0.2% of its gap), and the voltage across the film from -0.584 to -0.580 V (by 1%).", "doubts": ["The electrode is strained by up to 7.0%.", "Some of these results are doubtful; see the notes after them."], "the_film's_bulk": {"lattice": "stress-free", "atoms_in_its_cell": 12, "that_cell's_r²SCAN+rVV10_edges_A": [5.221, 5.012, 5.035], "angles_deg": [90.0, 90.0, 90.0], "gaps_eV": {"r²SCAN+rVV10": 4.95, "PBEsol": 4.36, "LDA": 4.28, "RPBE": 4.54, "TASK": 5.82, "HSE06": 6.12}, "the_polar_phase's_r²SCAN+rVV10_polarisation_across_the_film_uC_per_cm2": 32.0, "its_PBEsol_optical_permittivity": 5.09}, "the_electrodes": {"crystal": "fcc Ag", "face": "Ag(111)", "r²SCAN+rVV10_bulk_a_b_c_A": [4.084, 4.084, 4.084], "principal_strains_to_fit_the_film_percent": [-4.6, -7.0], "atomic_planes": 5, "atoms_in_its_first_plane": {"Ag": 7}}, "on_switching": {"about": "The downward state is the upward one inverted. Each polarity has its own lowest interfaces, so these include any change in their bonding or registry, which a real electrode may not follow. The effective screening length is ε₀ times the barrier's change over the displacement field's, and is negative where that bonding outweighs the imperfect screening.", "either_electrode": {"electron_barrier_with_the_polarisation_pointing_away_less_towards_it_eV": {"r²SCAN+rVV10": 0.58, "PBEsol": 0.58, "LDA": 0.59, "RPBE": 0.57, "TASK": 0.64, "the_methods_agree_in_sign": "yes", "PBEsol_on_a_finer_k-mesh": 0.58}, "r²SCAN+rVV10_effective_screening_length_A": 0.105}}, "polarised_upwards": {"outcome": "It stays polar, with 82% of the bulk's polarisation across its middle.", "between_the_outermost_cation_planes_A": 14.69, "barriers_at_the_bottom_and_top_eV": {"HSE06's edges on r²SCAN+rVV10's line-up": {"for_electrons": [2.32, 1.74], "for_holes": [3.78, 4.36]}, "r²SCAN+rVV10": {"for_electrons": [1.9, 1.32], "for_holes": [3.04, 3.62]}, "PBEsol": {"for_electrons": [1.72, 1.13], "for_holes": [2.63, 3.22]}, "LDA": {"for_electrons": [1.64, 1.05], "for_holes": [2.63, 3.22]}, "RPBE": {"for_electrons": [1.79, 1.21], "for_holes": [2.74, 3.32]}, "TASK": {"for_electrons": [2.28, 1.65], "for_holes": [3.52, 4.16]}, "PBEsol_on_a_finer_k-mesh": {"for_electrons": [1.71, 1.13], "for_holes": [2.64, 3.22]}}, "upward_field_in_the_film_MV_per_cm": {"r²SCAN+rVV10": -4.0, "PBEsol": -4.0, "LDA": -4.0, "RPBE": -3.9, "TASK": -4.3}, "r²SCAN+rVV10_in_the_middle": {"upward_polarisation_of_its_structure_at_no_field_uC_per_cm2": 26.3, "upward_displacement_field_uC_per_cm2": 24.5, "strain_across_the_film_percent": 0.1}, "r²SCAN+rVV10_cation_planes_from_the_bottom": {"height_A": [0.0, 2.93, 5.87, 8.81, 11.75, 14.69], "cations'_offset_above_their_layer's_anions_A": [0.14, 0.14, 0.15, 0.15, 0.14, 0.16], "that_offset_in_the_bulk_A": [0.17, 0.17, 0.17, 0.17, 0.17, 0.17], "states_at_the_Fermi_level_per_eV_and_cation": [0.022, 0.0012, 8.2e-05, 0.00021, 0.0045, 0.081], "cations'_mean_Bader_charge_e": [2.61, 2.66, 2.66, 2.66, 2.66, 2.58]}, "r²SCAN+rVV10_interfaces": {"bottom": {"outermost_cations_to_the_electrode's_first_plane_A": 3.5, "that_plane's_buckling_A": 1.79, "outermost_non-metals'_heights_beyond_those_cations_A": {"O": [0.63, 0.73, 0.91, 1.17]}, "contacts_from_the_film_to_the_electrode": [{"pair": "O–Ag", "per_nm2": 4.5, "shortest_and_mean_A": [2.21, 2.28]}, {"pair": "Hf–Ag", "per_nm2": 17.8, "shortest_and_mean_A": [3.27, 3.51]}], "Bader_charge_of_the_electrode's_nearer_half_e_per_nm2": 1.04, "outermost_non-metals'_mean_Bader_charges_e": {"O": -1.29}, "search": "PET-MAD relaxed 192 structures, and DFT tried 4. In J/m² over the chosen one they had 0.18, 0.00, 0.19, 0.08 in r²SCAN+rVV10, roughly, and -0.00, 0.00, 0.02, 0.02 on PET-MAD."}, "top": {"outermost_cations_to_the_electrode's_first_plane_A": 3.36, "that_plane's_buckling_A": 1.89, "outermost_non-metals'_heights_beyond_those_cations_A": {"O": [0.02, 0.63, 0.82, 0.87]}, "contacts_from_the_film_to_the_electrode": [{"pair": "O–Ag", "per_nm2": 6.7, "shortest_and_mean_A": [2.3, 2.39]}, {"pair": "Hf–Ag", "per_nm2": 17.8, "shortest_and_mean_A": [3.08, 3.43]}], "Bader_charge_of_the_electrode's_nearer_half_e_per_nm2": -0.62, "outermost_non-metals'_mean_Bader_charges_e": {"O": -1.31}, "search": "PET-MAD relaxed 192 structures, and DFT tried 4. In J/m² over the chosen one they had 0.23, 0.71, 0.00, 0.17 in r²SCAN+rVV10, roughly, and -0.01, -0.00, 0.00, 0.01 on PET-MAD."}}, "r²SCAN+rVV10_structure": {"formula": "O48Hf24Ag35", "cell_A": [[-3.471, 6.199, 0.0], [-7.237, 0.0, 0.0], [3.162, 2.711, 32.222]], "only_these_atoms_are_printed": "those from 0.7 Å inside the outermost cations' planes to 3.7 Å outside", "atoms_x_y_z_A": "Ag -8.70 4.64 -3.36; Ag -4.01 3.52 -3.14; Ag -6.66 2.57 -2.75; Ag -2.35 1.27 -2.62; O -7.84 4.55 -1.17; O -1.00 1.62 -0.91; O -3.32 4.22 -0.73; O -5.51 1.22 -0.63; O -5.46 5.30 -0.16; Hf -0.01 0.01 -0.13; Hf -7.32 6.17 -0.02; Hf -5.05 3.21 0.06; Hf -8.83 3.29 0.09; O -3.36 1.99 0.54; O -4.97 5.46 14.04; Hf -6.61 4.21 14.52; Hf -3.19 4.31 14.65; Hf -1.04 1.27 14.69; O -8.53 3.45 14.71; Hf -4.77 1.34 14.89; O -6.61 0.14 15.32; O -4.91 3.40 15.51; O -2.83 1.39 15.56; Ag -6.68 5.91 17.08; Ag -9.34 5.19 17.41; Ag -4.66 4.07 17.76; Ag -7.37 3.30 18.01; Ag -2.69 2.22 18.35"}}, "notes_on_the_results": {"doubts": ["In this stack, the bottom electrode's planes 1, 2 and 3, counted from the film, rearranged, with atoms up to 0.8 Å (rms) from its crystal's sites.", "In this stack, the top electrode's planes 1, 2 and 3, counted from the film, rearranged, with atoms up to 0.8 Å (rms) from its crystal's sites."]}, "run_times": ["r²SCAN+rVV10 relaxation of the film's bulk crystal in VASP (12 atoms): 676 s on 32 vCPUs (AMD EPYC).", "r²SCAN+rVV10, PBEsol, LDA, RPBE, TASK band edges of the film's bulk crystal in VASP (12 atoms): 71 s on 32 vCPUs (AMD EPYC).", "HSE06 band edges of the film's bulk crystal in VASP (12 atoms): 1,942 s on 32 vCPUs (AMD EPYC).", "r²SCAN+rVV10 Berry phases and PBEsol optical permittivity of the film's bulk crystal in VASP (12 atoms): 841 s on 32 vCPUs (AMD EPYC).", "r²SCAN+rVV10 relaxation of an electrode's bulk crystal in VASP (4 atoms): 285 s on 16 vCPUs (AMD EPYC).", "search for an interface's structure with the learned potential PET-MAD, 2 runs (71 atoms): 214 to 443 s each on 32 vCPUs (Intel Xeon).", "first relaxation of a capacitor with the learned potential PET-MAD, 8 runs (83 to 107 atoms): 13 to 34 s each on 8 vCPUs (AMD EPYC, Intel Xeon).", "r²SCAN+rVV10 relaxation of a capacitor in VASP, with steps from PET-MAD, 9 runs (83 to 107 atoms): 1,334 to 3,944 s each on 32 vCPUs (AMD EPYC, Intel Xeon).", "r²SCAN+rVV10 single point of a capacitor in VASP, with Bader charges by critic2 (107 atoms): 1,029 s on 32 vCPUs (AMD EPYC).", "PBEsol, LDA, RPBE single points of a capacitor in VASP (107 atoms): 1,242 s on 32 vCPUs (AMD EPYC).", "PBEsol single point of a capacitor in VASP (107 atoms): 1,917 s on 32 vCPUs (AMD EPYC).", "r²SCAN+rVV10 single point of a capacitor with spin in VASP (107 atoms): 2,683 s on 32 vCPUs (AMD EPYC).", "TASK single point of a capacitor in VASP (107 atoms): 1,221 s on 32 vCPUs (AMD EPYC).", "r²SCAN+rVV10 band edges and Berry phase of a crystal that repeats the film's middle in VASP (12 atoms): 262 s on 32 vCPUs (AMD EPYC)."]}